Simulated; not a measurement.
{"formula": "Y3Co2Ge3", "space_group": "Cmcm", "property": "shifts of the vibrations at Γ with pressure", "method": {"name": "harmonic modes at Γ, from force constants by displacements in r²SCAN, in cells with 2% less and more volume, with the shape and atoms relaxed, in the same magnetic order", "program": "The DFT code, with our own scripts for the modes and their slopes", "known_error": "In our only test on a metal, Sb, the slope was nearly twice the measured one, while in 14 insulators without moments, half of 62 measured slopes, all under 10 cm⁻¹ per GPa, were met within 0.4."}, "notes": ["A Grüneisen parameter is −d ln ν/d ln V, and a slope is that times the frequency over the bulk modulus, both at zero pressure and 0 K.", "In our tests, two codes' Grüneisen parameters differed by up to 0.15 for lines above 170 cm⁻¹, and mostly by up to 0.4 for those from 90 to 150, and none under 90 was compared. For a line near 90 cm⁻¹ that pressure softens fast, they were −5.9 and −4.4.", "In our tests on 20 non-magnetic metals in r²SCAN, 1.5 times the k-points along each axis changed the highest line's Grüneisen parameter by 3% or less in 18, and by 10 and 14% in the other two.", "The k-points can move a metal's low modes far: in our tests a denser mesh raised one by half in one metal, and made a large imaginary one real in another.", "The remaining notes are on the crystal's structure and ground state.", "r²SCAN puts the magnetic metals Cr, Fe and Co too low in energy beside many of their compounds, so one that has been made can seem unstable, most of all where that element is among its competing phases.", "r²SCAN can give a metal moments that are too large, or that the real one lacks, and can choose the wrong order."], "caution": "Some of these results are doubtful; see the notes after them.", "structure": {"cell": {"a": 4.191, "b": 10.47, "c": 13.938}, "sites": [["Y", "4c", 0, 0.1367, 0.25], ["Y", "8f", 0, 0.4157, 0.1096], ["Co", "8f", 0, 0.29, 0.5867], ["Ge", "4c", 0, 0.8336, 0.25], ["Ge", "8f", 0, 0.122, 0.0411]], "relaxed_in": "r²SCAN", "starting_structure": "a calculated one from the Materials Cloud three-dimensional crystals database, as copied in the data set Massive Atomic Diversity"}, "values": {"highest_mode_slope_cm-1_per_GPa": 3.5, "highest_mode_gruneisen_parameter": 1.3, "least_gruneisen_parameter_of_modes_from_50_cm-1": 1.1, "modes": [{"frequency_cm-1": 61, "symmetry": "B1u", "allowed_in": "infrared", "gruneisen_parameter": 1.1, "slope_cm-1_per_GPa": 0.7, "kinetic_energy_and_motion": "Ge 43%, Co 34%, Y 23%"}, {"frequency_cm-1": 63, "symmetry": "Au", "allowed_in": "neither Raman nor infrared", "gruneisen_parameter": 1.9, "slope_cm-1_per_GPa": 1.2, "kinetic_energy_and_motion": "Ge 41%, Co 36%, Y 24%"}, {"frequency_cm-1": 75, "symmetry": "Ag", "allowed_in": "Raman", "gruneisen_parameter": 1.1, "slope_cm-1_per_GPa": 0.9, "kinetic_energy_and_motion": "Y 63%, Ge 32%"}, {"frequency_cm-1": 76, "symmetry": "B1g", "allowed_in": "Raman", "gruneisen_parameter": 1.6, "slope_cm-1_per_GPa": 1.3, "kinetic_energy_and_motion": "Y 76%, Ge 23%"}, {"frequency_cm-1": 98, "symmetry": "B3u", "allowed_in": "infrared", "gruneisen_parameter": 1.8, "slope_cm-1_per_GPa": 1.9, "kinetic_energy_and_motion": "Y 58%, Ge 25%, Co 17%"}, {"frequency_cm-1": 102, "symmetry": "B3g", "allowed_in": "Raman", "gruneisen_parameter": 1.2, "slope_cm-1_per_GPa": 1.2, "kinetic_energy_and_motion": "Ge 41%, Co 37%, Y 22%"}, {"frequency_cm-1": 111, "symmetry": "B2u", "allowed_in": "infrared", "gruneisen_parameter": 1.6, "slope_cm-1_per_GPa": 1.9, "kinetic_energy_and_motion": "Ge 45%, Y 40%, Co 16%"}, {"frequency_cm-1": 113, "symmetry": "B2u", "allowed_in": "infrared", "gruneisen_parameter": 1.5, "slope_cm-1_per_GPa": 1.7, "kinetic_energy_and_motion": "Ge 38%, Y 32%, Co 30%"}, {"frequency_cm-1": 114, "symmetry": "B3g", "allowed_in": "Raman", "gruneisen_parameter": 1.2, "slope_cm-1_per_GPa": 1.4, "kinetic_energy_and_motion": "Y 71%, Ge 28%"}, {"frequency_cm-1": 116, "symmetry": "B2g", "allowed_in": "Raman", "gruneisen_parameter": 1.6, "slope_cm-1_per_GPa": 1.9, "kinetic_energy_and_motion": "Co 57%, Ge 43%"}, {"frequency_cm-1": 117, "symmetry": "B1g", "allowed_in": "Raman", "gruneisen_parameter": 1.4, "slope_cm-1_per_GPa": 1.7, "kinetic_energy_and_motion": "Co 55%, Ge 44%"}, {"frequency_cm-1": 124, "symmetry": "B3g", "allowed_in": "Raman", "gruneisen_parameter": 1.6, "slope_cm-1_per_GPa": 2.0, "kinetic_energy_and_motion": "Ge 37%, Y 36%, Co 28%"}, {"frequency_cm-1": 128, "symmetry": "Ag", "allowed_in": "Raman", "gruneisen_parameter": 1.1, "slope_cm-1_per_GPa": 1.4, "kinetic_energy_and_motion": "Co 39%, Ge 35%, Y 25%"}, {"frequency_cm-1": 128, "symmetry": "B1u", "allowed_in": "infrared", "gruneisen_parameter": 1.8, "slope_cm-1_per_GPa": 2.4, "kinetic_energy_and_motion": "Y 53%, Ge 34%"}, {"frequency_cm-1": 137, "symmetry": "B1u", "allowed_in": "infrared", "gruneisen_parameter": 1.6, "slope_cm-1_per_GPa": 2.2, "kinetic_energy_and_motion": "Y 56%, Ge 24%, Co 20%"}, {"frequency_cm-1": 138, "symmetry": "Ag", "allowed_in": "Raman", "gruneisen_parameter": 1.3, "slope_cm-1_per_GPa": 1.8, "kinetic_energy_and_motion": "Y 46%, Co 35%, Ge 20%"}, {"frequency_cm-1": 142, "symmetry": "B3g", "allowed_in": "Raman", "gruneisen_parameter": 1.2, "slope_cm-1_per_GPa": 1.7, "kinetic_energy_and_motion": "Y 39%, Co 34%, Ge 27%"}, {"frequency_cm-1": 143, "symmetry": "B1g", "allowed_in": "Raman", "gruneisen_parameter": 1.7, "slope_cm-1_per_GPa": 2.5, "kinetic_energy_and_motion": "Y 93%"}, {"frequency_cm-1": 145, "symmetry": "Ag", "allowed_in": "Raman", "gruneisen_parameter": 1.9, "slope_cm-1_per_GPa": 2.8, "kinetic_energy_and_motion": "Ge 43%, Co 40%, Y 17%"}, {"frequency_cm-1": 150, "symmetry": "B2g", "allowed_in": "Raman", "gruneisen_parameter": 1.9, "slope_cm-1_per_GPa": 2.9, "kinetic_energy_and_motion": "Y 98%"}, {"frequency_cm-1": 150, "symmetry": "B2u", "allowed_in": "infrared", "gruneisen_parameter": 1.8, "slope_cm-1_per_GPa": 2.7, "kinetic_energy_and_motion": "Y 77%, Ge 17%"}, {"frequency_cm-1": 156, "symmetry": "B3g", "allowed_in": "Raman", "gruneisen_parameter": 2.5, "slope_cm-1_per_GPa": 4.0, "kinetic_energy_and_motion": "Co 41%, Y 34%, Ge 25%"}, {"frequency_cm-1": 158, "symmetry": "B3u", "allowed_in": "infrared", "gruneisen_parameter": 1.6, "slope_cm-1_per_GPa": 2.7, "kinetic_energy_and_motion": "Y 66%, Ge 17%, Co 17%"}, {"frequency_cm-1": 164, "symmetry": "Au", "allowed_in": "neither Raman nor infrared", "gruneisen_parameter": 1.9, "slope_cm-1_per_GPa": 3.3, "kinetic_energy_and_motion": "Y 74%, Co 19%"}, {"frequency_cm-1": 165, "symmetry": "B1u", "allowed_in": "infrared", "gruneisen_parameter": 1.5, "slope_cm-1_per_GPa": 2.5, "kinetic_energy_and_motion": "Y 48%, Co 40%"}, {"frequency_cm-1": 167, "symmetry": "B2u", "allowed_in": "infrared", "gruneisen_parameter": 1.5, "slope_cm-1_per_GPa": 2.6, "kinetic_energy_and_motion": "Co 55%, Y 31%"}, {"frequency_cm-1": 175, "symmetry": "Ag", "allowed_in": "Raman", "gruneisen_parameter": 1.78, "slope_cm-1_per_GPa": 3.2, "kinetic_energy_and_motion": "Y 57%, Co 29%"}, {"frequency_cm-1": 179, "symmetry": "B1u", "allowed_in": "infrared", "gruneisen_parameter": 2.05, "slope_cm-1_per_GPa": 3.8, "kinetic_energy_and_motion": "Ge 60%, Y 32%; stretches Co–Ge"}, {"frequency_cm-1": 186, "symmetry": "B2u", "allowed_in": "infrared", "gruneisen_parameter": 1.7, "slope_cm-1_per_GPa": 3.2, "kinetic_energy_and_motion": "Ge 65%, Y 32%"}, {"frequency_cm-1": 188, "symmetry": "B3g", "allowed_in": "Raman", "gruneisen_parameter": 1.92, "slope_cm-1_per_GPa": 3.7, "kinetic_energy_and_motion": "Ge 51%, Y 45%"}, {"frequency_cm-1": 189, "symmetry": "Ag", "allowed_in": "Raman", "gruneisen_parameter": 1.82, "slope_cm-1_per_GPa": 3.5, "kinetic_energy_and_motion": "Y 50%, Ge 47%"}, {"frequency_cm-1": 191, "symmetry": "B2u", "allowed_in": "infrared", "gruneisen_parameter": 1.74, "slope_cm-1_per_GPa": 3.4, "kinetic_energy_and_motion": "Ge 43%, Y 36%, Co 20%"}, {"frequency_cm-1": 192, "symmetry": "B1u", "allowed_in": "infrared", "gruneisen_parameter": 1.85, "slope_cm-1_per_GPa": 3.6, "kinetic_energy_and_motion": "Co 64%, Ge 34%; stretches Co–Ge"}, {"frequency_cm-1": 193, "symmetry": "Ag", "allowed_in": "Raman", "gruneisen_parameter": 1.77, "slope_cm-1_per_GPa": 3.5, "kinetic_energy_and_motion": "Ge 58%, Co 36%; stretches Co–Ge"}, {"frequency_cm-1": 194, "symmetry": "B3g", "allowed_in": "Raman", "gruneisen_parameter": 1.86, "slope_cm-1_per_GPa": 3.7, "kinetic_energy_and_motion": "Co 53%, Ge 38%; stretches Co–Ge"}, {"frequency_cm-1": 196, "symmetry": "B3u", "allowed_in": "infrared", "gruneisen_parameter": 1.72, "slope_cm-1_per_GPa": 3.5, "kinetic_energy_and_motion": "Ge 69%, Y 29%"}, {"frequency_cm-1": 197, "symmetry": "B2u", "allowed_in": "infrared", "gruneisen_parameter": 1.64, "slope_cm-1_per_GPa": 3.3, "kinetic_energy_and_motion": "Co 51%, Ge 42%; stretches Co–Ge"}, {"frequency_cm-1": 197, "symmetry": "B1g", "allowed_in": "Raman", "gruneisen_parameter": 1.63, "slope_cm-1_per_GPa": 3.3, "kinetic_energy_and_motion": "Ge 71%, Y 28%"}, {"frequency_cm-1": 206, "symmetry": "Ag", "allowed_in": "Raman", "gruneisen_parameter": 1.66, "slope_cm-1_per_GPa": 3.5, "kinetic_energy_and_motion": "Ge 51%, Y 37%"}, {"frequency_cm-1": 208, "symmetry": "B1u", "allowed_in": "infrared", "gruneisen_parameter": 1.58, "slope_cm-1_per_GPa": 3.4, "kinetic_energy_and_motion": "Ge 57%, Y 41%"}, {"frequency_cm-1": 218, "symmetry": "B3g", "allowed_in": "Raman", "gruneisen_parameter": 1.68, "slope_cm-1_per_GPa": 3.8, "kinetic_energy_and_motion": "Ge 54%, Y 44%"}, {"frequency_cm-1": 260, "symmetry": "Au", "allowed_in": "neither Raman nor infrared", "gruneisen_parameter": 1.34, "slope_cm-1_per_GPa": 3.6, "kinetic_energy_and_motion": "Ge 53%, Co 45%; stretches Co–Ge"}, {"frequency_cm-1": 262, "symmetry": "B3u", "allowed_in": "infrared", "gruneisen_parameter": 1.31, "slope_cm-1_per_GPa": 3.5, "kinetic_energy_and_motion": "Ge 53%, Co 45%; stretches Co–Ge"}, {"frequency_cm-1": 262, "symmetry": "B2g", "allowed_in": "Raman", "gruneisen_parameter": 1.37, "slope_cm-1_per_GPa": 3.7, "kinetic_energy_and_motion": "Ge 57%, Co 41%; stretches Co–Ge"}, {"frequency_cm-1": 265, "symmetry": "B1g", "allowed_in": "Raman", "gruneisen_parameter": 1.3, "slope_cm-1_per_GPa": 3.5, "kinetic_energy_and_motion": "Ge 56%, Co 43%; stretches Co–Ge"}], "bulk_modulus_GPa": 97, "percent_change_of_axes_for_1_percent_of_volume": {"a": 0.26, "b": 0.39, "c": 0.34}}, "ground_state": {"method": "r²SCAN", "program": "dft", "energy_above_hull_meV_per_atom": 11, "magnetic_order": "antiferromagnetic"}, "notes_on_the_results": {"notes": ["If it's really a metal, free electrons largely hide the infrared lines.", "A separate calculation of its harmonic spectrum, by frozen waves, found no imaginary mode at its own wavevectors."]}, "run_times": {"this_property": ["r²SCAN relaxation in a fixed cell, 6 runs (32 atoms, 144 k-points, spin-polarised): from 1.8 min (3 steps) to 3.0 min (4 steps) on 16 vCPUs (AMD EPYC), summing to 14 min.", "r²SCAN finite-difference Γ-point phonons with their ground state, 3 runs (32 atoms, 144 k-points, spin-polarised): 4.5 to 6.5 h each on 16 vCPUs (Intel Xeon), summing to 17 h.", "Together these used 268 vCPU-hours."]}}